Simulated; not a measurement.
{"series": "Core levels after adsorption of WF6 on bare oxides", "what_changes": "the oxide", "about": "These values are gathered from the members' own records, and the series may have further members that aren't given here. A pair of members is compared in the methods that have both. The methods disagree on it if two put it in opposite orders, each by more than any stated margin, and it's otherwise too close to tell if one is within that margin. Signs are counted likewise. A percentage is null where the mean size is within the margin. Agreement between methods doesn't show that they're right.", "quantities": [{"quantity": "F 1s binding energy from the clean face's vacuum level, in eV", "methods_and_checks": ["Plane-wave PAW DFT in VASP 6.6.1, as the difference of total energies with and without a core hole, corrected on a surface for the hole's periodic images. Each functional takes the same structure, which r²SCAN+rVV10 in our DFT code relaxed, mostly from a learned potential's proposal. Each element's binding energies are tied to one measured line, so the functionals' agreement on their size shows little, and it's their changes between members that test them. The runs have a frozen core, and on our test molecules r²SCAN's 2p shifts of Al, Si, P and S were on average 6 to 7% larger than all-electron PySCF's, by up to 0.6 eV, and some metals' were off by as large a share or more. A small shift whose initial- and final-state parts nearly cancel can be off by a larger one. A member with unlike atoms of an element gives the sort that its note names. Unless the quantity names an element, that atom can be of another element from one member to the next, as the one that binds comes first. Outside metals each face has its own zero, its vacuum level, so a change of binding energy between faces includes that of their potentials, and spectra wouldn't show it as it stands. Members can differ in their site and coverage, and their own records have the known errors."], "members": [{"member": "bare MgO(100)", "note": "1s of F in WF6, bonded to W, and to Mg of the surface; its own record has a doubt; its sort is unchecked against measurements. Its energy was slow to settle, probably as electrons drifted into a level that the hole pulls down, so every functional's value may include some or all of that transfer.", "r²SCAN": 690.5, "HSE06": 690.52, "PBEsol": 690.47}, {"member": "bare α-Al₂O₃(0001)", "note": "1s of F in WF6, bonded to W, and to Al of the surface; the mean of 1 at 691.28 and 1 at 691.65 in r²SCAN; its own record has a doubt; its sort is unchecked against measurements", "r²SCAN": 691.47, "HSE06": 691.44, "PBEsol": 691.4}, {"member": "bare monoclinic ZrO₂(-111)", "note": "1s of F in WF6, bonded to W, and to Zr of the surface; its sort is unchecked against measurements", "r²SCAN": 690.9, "HSE06": 690.94, "PBEsol": 690.86}, {"member": "bare monoclinic HfO₂(-111)", "note": "1s of F in WF6, bonded to W, and to Hf of the surface; its sort is unchecked against measurements", "r²SCAN": 690.26, "HSE06": 690.22, "PBEsol": 690.22}], "agreement": {"margin": 0.1, "all methods": {"on_each_member's_sign": {"agree": 4, "disagree": 0}, "on_each_pair's_order": {"agree": 6, "disagree": 0}}, "HSE06 against r²SCAN": {"on_each_member's_sign": {"agree": 4, "disagree": 0}, "on_each_pair's_order": {"agree": 6, "disagree": 0}, "mean_difference": -0.0025, "mean_absolute_difference_as_percent_of_the_mean_size": 0.0, "mean_absolute_difference_in_changes_between_members_as_percent_of_their_mean_size": 7.2}, "PBEsol against r²SCAN": {"on_each_member's_sign": {"agree": 4, "disagree": 0}, "on_each_pair's_order": {"agree": 6, "disagree": 0}, "mean_difference": -0.045, "mean_absolute_difference_as_percent_of_the_mean_size": 0.0, "mean_absolute_difference_in_changes_between_members_as_percent_of_their_mean_size": 3.0}}}, {"quantity": "shift from free WF6's F bonded to W, in eV", "methods_and_checks": ["Plane-wave PAW DFT in VASP 6.6.1, as the difference of total energies with and without a core hole, corrected on a surface for the hole's periodic images. Each functional takes the same structure, which r²SCAN+rVV10 in our DFT code relaxed, mostly from a learned potential's proposal. Each element's binding energies are tied to one measured line, so the functionals' agreement on their size shows little, and it's their changes between members that test them. The runs have a frozen core, and on our test molecules r²SCAN's 2p shifts of Al, Si, P and S were on average 6 to 7% larger than all-electron PySCF's, by up to 0.6 eV, and some metals' were off by as large a share or more. A small shift whose initial- and final-state parts nearly cancel can be off by a larger one. A member with unlike atoms of an element gives the sort that its note names. Unless the quantity names an element, that atom can be of another element from one member to the next, as the one that binds comes first. Outside metals each face has its own zero, its vacuum level, so a change of binding energy between faces includes that of their potentials, and spectra wouldn't show it as it stands. Members can differ in their site and coverage, and their own records have the known errors."], "members": [{"member": "bare MgO(100)", "note": "1s of F in WF6, bonded to W, and to Mg of the surface; counted from free WF6's F bonded to W; its own record has a doubt; its sort is unchecked against measurements. Its energy was slow to settle, probably as electrons drifted into a level that the hole pulls down, so every functional's value may include some or all of that transfer.", "r²SCAN": -2.89, "HSE06": -2.93, "PBEsol": -2.88}, {"member": "bare α-Al₂O₃(0001)", "note": "1s of F in WF6, bonded to W, and to Al of the surface; the mean of 1 at -2.11 and 1 at -1.74 in r²SCAN; counted from free WF6's F bonded to W; its own record has a doubt; its sort is unchecked against measurements", "r²SCAN": -1.93, "HSE06": -2.01, "PBEsol": -1.94}, {"member": "bare monoclinic ZrO₂(-111)", "note": "1s of F in WF6, bonded to W, and to Zr of the surface; counted from free WF6's F bonded to W; its sort is unchecked against measurements", "r²SCAN": -2.49, "HSE06": -2.51, "PBEsol": -2.48}, {"member": "bare monoclinic HfO₂(-111)", "note": "1s of F in WF6, bonded to W, and to Hf of the surface; counted from free WF6's F bonded to W; its sort is unchecked against measurements", "r²SCAN": -3.14, "HSE06": -3.23, "PBEsol": -3.12}], "agreement": {"margin": 0.1, "all methods": {"on_each_member's_sign": {"agree": 4, "disagree": 0}, "on_each_pair's_order": {"agree": 6, "disagree": 0}}, "HSE06 against r²SCAN": {"on_each_member's_sign": {"agree": 4, "disagree": 0}, "on_each_pair's_order": {"agree": 6, "disagree": 0}, "mean_difference": -0.0575, "mean_absolute_difference_as_percent_of_the_mean_size": 2.2, "mean_absolute_difference_in_changes_between_members_as_percent_of_their_mean_size": 6.2}, "PBEsol against r²SCAN": {"on_each_member's_sign": {"agree": 4, "disagree": 0}, "on_each_pair's_order": {"agree": 6, "disagree": 0}, "mean_difference": 0.0075, "mean_absolute_difference_as_percent_of_the_mean_size": 0.5, "mean_absolute_difference_in_changes_between_members_as_percent_of_their_mean_size": 2.2}}}, {"quantity": "shift from the substrate's own line, of a surface atom that the species has changed, in eV", "methods_and_checks": ["Plane-wave PAW DFT in VASP 6.6.1, as the difference of total energies with and without a core hole, corrected on a surface for the hole's periodic images. Each functional takes the same structure, which r²SCAN+rVV10 in our DFT code relaxed, mostly from a learned potential's proposal. Each element's binding energies are tied to one measured line, so the functionals' agreement on their size shows little, and it's their changes between members that test them. The runs have a frozen core, and on our test molecules r²SCAN's 2p shifts of Al, Si, P and S were on average 6 to 7% larger than all-electron PySCF's, by up to 0.6 eV, and some metals' were off by as large a share or more. A small shift whose initial- and final-state parts nearly cancel can be off by a larger one. A member with unlike atoms of an element gives the sort that its note names. Unless the quantity names an element, that atom can be of another element from one member to the next, as the one that binds comes first. Outside metals each face has its own zero, its vacuum level, so a change of binding energy between faces includes that of their potentials, and spectra wouldn't show it as it stands. Members can differ in their site and coverage, and their own records have the known errors."], "members": [{"member": "bare MgO(100)", "note": "2p3/2 of surface Mg bonded to 5 O, and to F of the species; its sort is unchecked against measurements", "r²SCAN": 0.81, "HSE06": 0.88, "PBEsol": 0.79}, {"member": "bare α-Al₂O₃(0001)", "note": "1s of surface O bonded to 2 Al, and to W of the species; its own record has a doubt; its sort is unchecked against measurements. Its energy was slow to settle, probably as electrons drifted into a level that the hole pulls down, so every functional's value may include some or all of that transfer.", "r²SCAN": 1.87, "HSE06": 2.02, "PBEsol": 1.77}, {"member": "bare monoclinic ZrO₂(-111)", "note": "3d5/2 of surface Zr bonded to 6 O, and to F of the species; its sort is unchecked against measurements", "r²SCAN": 0.22, "HSE06": 0.25, "PBEsol": 0.2}, {"member": "bare monoclinic HfO₂(-111)", "note": "4f7/2 of surface Hf bonded to 6 O, and to F of the species; its sort is unchecked against measurements", "r²SCAN": 0.16, "HSE06": 0.18, "PBEsol": 0.14}], "agreement": {"margin": 0.1, "all methods": {"on_each_member's_sign": {"agree": 4, "disagree": 0}, "on_each_pair's_order": {"agree": 5, "disagree": 0, "too_close_to_tell": 1}}, "HSE06 against r²SCAN": {"on_each_member's_sign": {"agree": 4, "disagree": 0}, "on_each_pair's_order": {"agree": 5, "disagree": 0, "too_close_to_tell": 1}, "mean_difference": 0.0675, "mean_absolute_difference_as_percent_of_the_mean_size": 8.8, "mean_absolute_difference_in_changes_between_members_as_percent_of_their_mean_size": 7.5}, "PBEsol against r²SCAN": {"on_each_member's_sign": {"agree": 4, "disagree": 0}, "on_each_pair's_order": {"agree": 5, "disagree": 0, "too_close_to_tell": 1}, "mean_difference": -0.04, "mean_absolute_difference_as_percent_of_the_mean_size": 5.2, "mean_absolute_difference_in_changes_between_members_as_percent_of_their_mean_size": 4.2}}}, {"quantity": "W 4f7/2 binding energy from the clean face's vacuum level, in eV", "methods_and_checks": ["Plane-wave PAW DFT in VASP 6.6.1, as the difference of total energies with and without a core hole, corrected on a surface for the hole's periodic images. Each functional takes the same structure, which r²SCAN+rVV10 in our DFT code relaxed, mostly from a learned potential's proposal. Each element's binding energies are tied to one measured line, so the functionals' agreement on their size shows little, and it's their changes between members that test them. The runs have a frozen core, and on our test molecules r²SCAN's 2p shifts of Al, Si, P and S were on average 6 to 7% larger than all-electron PySCF's, by up to 0.6 eV, and some metals' were off by as large a share or more. A small shift whose initial- and final-state parts nearly cancel can be off by a larger one. A member with unlike atoms of an element gives the sort that its note names. Unless the quantity names an element, that atom can be of another element from one member to the next, as the one that binds comes first. Outside metals each face has its own zero, its vacuum level, so a change of binding energy between faces includes that of their potentials, and spectra wouldn't show it as it stands. Members can differ in their site and coverage, and their own records have the known errors."], "members": [{"member": "bare monoclinic ZrO₂(-111)", "note": "4f7/2 of W in WF6, bonded to 6 F, and to O of the surface; its own record has a doubt; its sort is unchecked against measurements. Its energy was slow to settle, probably as electrons drifted into a level that the hole pulls down, so every functional's value may include some or all of that transfer.", "r²SCAN": 42.68, "HSE06": 43.38, "PBEsol": 42.07}, {"member": "bare monoclinic HfO₂(-111)", "note": "4f7/2 of W in WF6, bonded to 6 F, and to O of the surface; its own record has a doubt; its sort is unchecked against measurements. Its energy was slow to settle, probably as electrons drifted into a level that the hole pulls down, so every functional's value may include some or all of that transfer.", "r²SCAN": 42.56, "HSE06": 43.12, "PBEsol": 41.98}], "agreement": {"margin": 0.1, "all methods": {"on_each_member's_sign": {"agree": 2, "disagree": 0}, "on_each_pair's_order": {"agree": 0, "disagree": 0, "too_close_to_tell": 1}}, "HSE06 against r²SCAN": {"on_each_member's_sign": {"agree": 2, "disagree": 0}, "on_each_pair's_order": {"agree": 1, "disagree": 0}, "mean_difference": 0.63, "mean_absolute_difference_as_percent_of_the_mean_size": 1.5, "mean_absolute_difference_in_changes_between_members_as_percent_of_their_mean_size": 116.7}, "PBEsol against r²SCAN": {"on_each_member's_sign": {"agree": 2, "disagree": 0}, "on_each_pair's_order": {"agree": 0, "disagree": 0, "too_close_to_tell": 1}, "mean_difference": -0.595, "mean_absolute_difference_as_percent_of_the_mean_size": 1.4, "mean_absolute_difference_in_changes_between_members_as_percent_of_their_mean_size": 25.0}}}, {"quantity": "shift from free WF6's W bonded to 6 F, in eV", "methods_and_checks": ["Plane-wave PAW DFT in VASP 6.6.1, as the difference of total energies with and without a core hole, corrected on a surface for the hole's periodic images. Each functional takes the same structure, which r²SCAN+rVV10 in our DFT code relaxed, mostly from a learned potential's proposal. Each element's binding energies are tied to one measured line, so the functionals' agreement on their size shows little, and it's their changes between members that test them. The runs have a frozen core, and on our test molecules r²SCAN's 2p shifts of Al, Si, P and S were on average 6 to 7% larger than all-electron PySCF's, by up to 0.6 eV, and some metals' were off by as large a share or more. A small shift whose initial- and final-state parts nearly cancel can be off by a larger one. A member with unlike atoms of an element gives the sort that its note names. Unless the quantity names an element, that atom can be of another element from one member to the next, as the one that binds comes first. Outside metals each face has its own zero, its vacuum level, so a change of binding energy between faces includes that of their potentials, and spectra wouldn't show it as it stands. Members can differ in their site and coverage, and their own records have the known errors."], "members": [{"member": "bare monoclinic ZrO₂(-111)", "note": "4f7/2 of W in WF6, bonded to 6 F, and to O of the surface; counted from free WF6's W bonded to 6 F; its own record has a doubt; its sort is unchecked against measurements. Its energy was slow to settle, probably as electrons drifted into a level that the hole pulls down, so every functional's value may include some or all of that transfer.", "r²SCAN": -3.19, "HSE06": -3.07, "PBEsol": -3.11}, {"member": "bare monoclinic HfO₂(-111)", "note": "4f7/2 of W in WF6, bonded to 6 F, and to O of the surface; counted from free WF6's W bonded to 6 F; its own record has a doubt; its sort is unchecked against measurements. Its energy was slow to settle, probably as electrons drifted into a level that the hole pulls down, so every functional's value may include some or all of that transfer.", "r²SCAN": -3.31, "HSE06": -3.33, "PBEsol": -3.2}], "agreement": {"margin": 0.1, "all methods": {"on_each_member's_sign": {"agree": 2, "disagree": 0}, "on_each_pair's_order": {"agree": 0, "disagree": 0, "too_close_to_tell": 1}}, "HSE06 against r²SCAN": {"on_each_member's_sign": {"agree": 2, "disagree": 0}, "on_each_pair's_order": {"agree": 1, "disagree": 0}, "mean_difference": 0.05, "mean_absolute_difference_as_percent_of_the_mean_size": 2.2, "mean_absolute_difference_in_changes_between_members_as_percent_of_their_mean_size": 116.7}, "PBEsol against r²SCAN": {"on_each_member's_sign": {"agree": 2, "disagree": 0}, "on_each_pair's_order": {"agree": 0, "disagree": 0, "too_close_to_tell": 1}, "mean_difference": 0.095, "mean_absolute_difference_as_percent_of_the_mean_size": 2.9, "mean_absolute_difference_in_changes_between_members_as_percent_of_their_mean_size": 25.0}}}]}